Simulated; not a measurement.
{"formula": "Mg16IrAl12", "space_group": "R3m", "property": "electric field gradients and quadrupole couplings", "method": {"name": "r²SCAN", "program": "dft", "known_error": "In our tests on 74 crystals, 83 quadrupole couplings of various elements lay typically 10% from the measured ones, and within 25% four times in five, though small ones can be far off."}, "notes": ["Spin–orbit coupling is left out, which can move the gradients at and beside Ir. In our tests it moved some heavy elements' by next to nothing, and Bi's in Bi₂Se₃ by over half."], "caution": "Some of these results are doubtful; see the notes after them.", "values": {"sites": null}, "structure": {"cell": {"a": 14.43, "c": 9.261}, "sites": [["Mg", "3a", 0, 0, 0], ["Mg", "9b", 0.0832, 0.9168, 0.4919], ["Mg", "9b", 0.1193, 0.8807, 0.8974], ["Mg", "9b", 0.1967, 0.8033, 0.1336], ["Mg", "18c", 0.0425, 0.3567, 0.3785], ["Ir", "3a", 0, 0, 0.2778], ["Al", "9b", 0.2028, 0.7972, 0.6217], ["Al", "9b", 0.2696, 0.7304, 0.3978], ["Al", "18c", 0.153, 0.486, 0.8634]], "relaxed_in": "r²SCAN", "starting_structure": "a calculated one from the Alexandria database"}, "ground_state": {"method": "r²SCAN", "program": "dft", "energy_above_hull_meV_per_atom": 53, "magnetic_order": "none"}, "notes_on_the_results": {"notes": ["The gradients are for atoms at rest. Vzz is the tensor's principal value of largest size, in 10²¹ V/m², and η its asymmetry. C_Q is the size of eQVzz/h, for ¹⁹¹Ir, which has spin 3/2 and Q = +816 mb (Stone, IAEA, INDC(NDS)-0833, 2021). A site's number counts its element's sites in the structure's order. None is given as a value, since a gradient at Ir didn't settle.", "The gradient at Ir didn't settle, since its Vzz of about +1.61 changes by 0.46 on a coarser mesh of k-points.", "Vzz at other sites: Mg1 −2.41, Mg2 −0.67, Mg3 −0.27, Mg4 +0.53, Mg5 −0.74, Al1 −0.23, Al2 −0.64, Al3 −1.13.", "At another element's site that isn't called unsure, a coarser mesh of k-points may change the gradient by up to a quarter, or by 0.04 × 10²¹ V/m² where it is small."]}, "run_times": {"this_property": ["r²SCAN single point with electric field gradients, 2 runs (29 atoms, 800 eV cutoff): 55 s (5×5×5 k-mesh) and 3.1 min (6×6×6 k-mesh) on 16 vCPUs (Intel Xeon)."]}}